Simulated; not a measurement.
{"formula": "K3Cd2SbO6", "space_group": "C2/m", "property": "point defect", "of": {"defect": "K vacancy", "site": ["K", "4g", 0, 0.324, 0]}, "method": {"name": "r²SCAN supercell at one k-point, searched from several starting structures in PBEsol, corrected for its size, and set against HSE06's band edges", "program": "VASP 6.6.1, with our DFT code for the band edges and the permittivity, and pydefect 0.10.1 for the correction", "known_error": "This sort of defect wasn't checked systematically, but donors' levels deeper than 0.1 eV were 0.4 eV from measured ones on average, and anion vacancies' 0.6 eV, and localised holes were up to 0.8 eV too deep; formation energies were 0.5 eV off for Schottky and Frenkel pairs, nearly all in halides, and a like calculation of neutral oxygen vacancies was 0.8 eV off."}, "notes": ["Charges from +1 to −1 were calculated, in a supercell of 60 atoms whose images lie 9.8 Å apart. There, at one mean-value k-point, away from Γ, VASP relaxed eleven defect structures with PBEsol, and then, with r²SCAN, the best at each charge that the defect held. A relaxation stops, often at its first step in the second functional, once it is predicted to gain under 4 meV more in the first or 8 meV in the second, and that gain is counted. One that runs out of steps may have up to 50 meV left. The size correction (after Kumagai and Oba) uses a static permittivity of 7.8 to 11.8 by axis. Of two sites it is on the one that is lowest at a charge of −1, by 0.02 eV in PBEsol. Its other charges were started only there, and on another site its levels may differ.", "The remaining notes are on the crystal's structure and ground state.", "The gap of an oxide of Zn, Cd, In or tetravalent Sn in r²SCAN is often half the real one."], "caution": "Some of these results are doubtful; see the notes after them.", "values": {"host_band_gap_eV": 3.33, "stable_charges": [0, -1], "further_charges_may_be_stable": true, "transition_levels": [{"charges": "0/-1", "above_valence_band_eV": 0.86, "below_conduction_band_eV": 2.47, "kind": "hole localised at the defect"}], "formation_energy_with_fermi_level_at_valence_band_top_eV": {"+1": 1.24, "0": 1.1, "-1": 1.96}, "formation_energy_with_fermi_level_in_mid_gap_eV": 0.29, "growth_for_these_energies": {"favours_the_defect": "most", "chemical_potentials_from_elements_at_0_K_eV": {"K": -2.17}, "in_equilibrium_with": ["O₂ gas at 1000 K and 1 bar", "solid CdO from the Materials Project", "solid KSbO₃ from the Materials Project"]}, "opposite_growth": {"chemical_potentials_from_elements_at_0_K_eV": {"K": -0.68}, "in_equilibrium_with": ["solid KCd₁₃ from the Materials Project", "solid K₂CdO₂ from the Materials Project", "solid K₃SbO₃ from the Materials Project"], "adds_to_formation_energy_eV": 1.49}, "unpaired_electrons": {"0": 1, "-1": 0}}, "structure": {"cell": {"a": 5.797, "b": 10.029, "c": 6.353, "beta": 107.64}, "sites": [["K", "2a", 0, 0, 0], ["K", "4g", 0, 0.324, 0], ["Cd", "4h", 0, 0.1659, 0.5], ["Sb", "2d", 0, 0.5, 0.5], ["O", "4i", 0.2735, 0, 0.6895], ["O", "8j", 0.2084, 0.3542, 0.6859]], "relaxed_in": "r²SCAN", "starting_structure": "a calculated one from the Alexandria database"}, "ground_state": {"method": "r²SCAN", "program": "our DFT code", "energy_above_hull_meV_per_atom": 0, "magnetic_order": "none"}, "notes_on_the_results": {"notes": ["Aligned by the mean electrostatic potential, HSE06's valence-band top lies 0.76 eV below r²SCAN's, and its conduction-band bottom 0.24 eV above r²SCAN's, whose gap is 2.32 eV with the supercell's settings. These values leave out spin–orbit coupling, which hardly changes the ground state's gap. Unless it is said below, a deep level stays put while those edges move, so its depth changes by that edge's shift.", "At the level (0/−1) the hole is localised on and around one O (one with 2 Cd, 2 K and 1 Sb neighbours). Its energy is taken from the orbital that it empties, in the distorted cell with that orbital filled, since r²SCAN would spread it out, and moves with the valence-band top from r²SCAN to HSE06. In our tests holes that spread this far over their neighbours came out 0.2 to 0.3 eV too deep in a cell of the usual size. It isn't known whether the defect can turn positive, since no starting structure put a second hole into the first one's distortion.", "At a charge of −1, its 6 nearest O (at first 2.64 to 2.83 Å away) move about 0.05 Å outwards. At a charge of 0 the defect has the localised hole. 28% of its orbital is on one O, with 33% in all on two more O and 13% on one Cd, up to 4.4 Å away. The first O's bond to Sb, of 2.01 Å, lengthens by 0.04 Å, its 2 bonds to Cd, of 2.31 Å, change by between −0.08 and +0.07 Å, and its 2 bonds to K, of 2.61 to 2.74 Å, lengthen by between 0.02 and 0.05 Å.", "At a charge of +1 it or the atoms near it can rearrange, but the best such structure that was found misses being stable by 0.14 eV where it comes nearest: its 6 nearest O (at first 2.64 to 2.83 Å away) move by up to 0.1 Å outwards and 0.7 Å inwards, and two O have formed a bond of 1.54 Å.", "The following capture's numbers are only for information, and aren't settled, since the carrier is loosely trapped, and in GaN such a one's emission came out 0.8 eV too low. At a charge of 0 the defect can capture an electron from the conduction-band bottom, which frees 2.47 eV. The atoms then move, by 1.5 amu^½ Å in mass-weighted distance, and give 0.63 eV to phonons, so the emission peaks at 1.84 eV. Of that relaxation, 0.35 eV is the correction for the cell's size, mostly for the ions' polarisation beyond it. The motion and its forces are only those within the cell. By the forces that set off that motion, the phonons' mean energy is 56 meV, and so the Huang–Rhys factor is 11. That makes the band 0.44 eV wide at half its height in the cold, and 0.49 eV at 300 K. The two states' parabolas cross 1.4 eV up, which is the classical barrier to capture without light. Any error in HSE06's gap passes into these energies.", "By this method a hole also traps itself in the perfect crystal, by 0.38 eV, so no more than the rest of its depth binds it to the defect.", "O₂ is taken as no richer than at 1000 K and 1 bar, and all else is at 0 K. With the Fermi level less than 1.37 eV below the conduction-band bottom its energy is below zero, so it would form until it had pushed the Fermi level back.", "HSE06 often makes so wide a gap too narrow, by a few tenths of an eV or, in the widest, by over 2 eV, so levels may lie further from one edge or both than is given, and one just inside the true gap may be missed. The edges' error also passes into the formation energies of charged states, and of those with a shallow or localised carrier."]}, "run_times": {"this_property": ["Our DFT code, r²SCAN single point (12 atoms, 60 k-points): 20 s on 4 vCPUs (Intel Xeon Platinum 8259CL).", "Our DFT code, HSE06 single point with band energies (12 atoms, 63 k-points, bands at 4 k-points): 2.4 min on 16 vCPUs (Intel Xeon).", "Our DFT code, r²SCAN single point with band energies (12 atoms, 5×5×5 k-mesh, bands at 4 k-points): 20 s on 4 vCPUs (Intel Xeon).", "Our DFT code, r²SCAN DFPT Γ-point phonons, permittivity and Born charges with their ground state (12 atoms, 100 k-points, further k-points of its own for the field's response): 39 s on 16 vCPUs (Intel Xeon).", "pydefect, finite-size charge corrections, 18 runs: 1 to 3 s each on 4 vCPUs (AMD EPYC), summing to 34 s.", "Its runs, timed or not, include those on the perfect crystal, and any on an element, but not those behind its hull of competing phases."]}}